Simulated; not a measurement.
{"formula": "NdMoO4Br", "space_group": "P-1", "property": "point defect", "of": {"defect": "O vacancy", "site": ["O", "2i", 0.1815, 0.509, 0.4612]}, "method": {"name": "HSE06 supercell at one k-point, with the atoms held where r²SCAN left them after a search in PBEsol, and corrected for its size", "program": "VASP 6.6.1, with our DFT code for the band gap and the permittivities, and pydefect 0.10.1 for the correction", "known_error": "Seven anion vacancies' levels were 0.5 eV from measured ones on average."}, "notes": ["Each charge's spin was chosen at a k-point that splits degenerate levels, and in PBEsol unless another came close there, so a higher one may be the true one. Only the nearest neighbours are listed, so longer bonds may be left out.", "In such a compound of Mo, HSE06's gap may be too wide as well as too narrow, and the levels' depths err with it.", "The remaining notes are on the crystal's structure and ground state.", "Nd is calculated as trivalent, with its 4f electrons held in the core, so their moment and levels are left out. Its PAW file is pslibrary's, regenerated with an added f projector that was set by agreement with VASP.", "The gap in r²SCAN is usually too narrow, but the 4f levels that are left out, above all Pr's and Tb's, can really lie inside a wide gap, and make the real one narrower still."], "caution": "Some of these results are doubtful; see the notes after them.", "values": {"host_band_gap_eV": 3.06, "stable_charges": null, "transition_levels": [{"charges": "+2/+1", "above_valence_band_eV": 1.33, "below_conduction_band_eV": 1.74}, {"charges": "+1/-1", "above_valence_band_eV": null, "below_conduction_band_eV": null}]}, "structure": {"cell": {"a": 6.975, "b": 7.435, "c": 11.295, "alpha": 106.49, "beta": 106.85, "gamma": 92.25}, "sites": [["Nd", "2i", 0.1032, 0.3577, 0.2319], ["Nd", "2i", 0.1428, 0.1256, 0.731], ["Mo", "2i", 0.2343, 0.8191, 0.1341], ["Mo", "2i", 0.2745, 0.5895, 0.6314], ["O", "2i", 0.109, 0.021, 0.1794], ["O", "2i", 0.1246, 0.6628, 0.1994], ["O", "2i", 0.1635, 0.7932, 0.6972], ["O", "2i", 0.1761, 0.7326, 0.9652], ["O", "2i", 0.1815, 0.509, 0.4612], ["O", "2i", 0.19, 0.4295, 0.7025], ["O", "2i", 0.4629, 0.3683, 0.3218], ["O", "2i", 0.4957, 0.8685, 0.2066], ["Br", "2i", 0.2449, 0.0338, 0.4827], ["Br", "2i", 0.3056, 0.288, 0.0196]], "relaxed_in": "r²SCAN", "starting_structure": "a calculated one from the Materials Project"}, "ground_state": {"method": "r²SCAN", "program": "our DFT code", "energy_above_hull_meV_per_atom": 0, "magnetic_order_without_4f_moments": "none"}, "notes_on_the_results": {"notes": ["Charges from +2 to −2 were calculated, in a supercell of 56 atoms whose images lie 10.0 Å apart. There, at one mean-value k-point, away from Γ, VASP relaxed twelve defect structures with PBEsol, and then, with r²SCAN, the best at each charge that the defect held. A relaxation stops, often at its first step in the second functional, once it is predicted to gain under 4 meV more in the first or 8 meV in the second, and that gain is counted. One that runs out of steps may have up to 50 meV left. The size correction (after Kumagai and Oba) uses a static permittivity of 8.5 to 10.4 by axis. Of three sites it is on the one that is lowest at a charge of +2, by 0.41 and 0.60 eV in PBEsol. Its other charges were started only there, and on another site its levels may differ. Of the eight sites that O has, only three were calculated.", "VASP then ran HSE06 on four of the defect's structures and on the perfect cell, with the atoms held. Those are the states that were stable in r²SCAN or might become so, and the hybrid hasn't tested any other charge. The valence-band top is the perfect cell's highest level, moved by r²SCAN's step from its k-point to the true top, and the gap of 3.1 eV is HSE06's by our DFT code. The 4f electrons of Nd are held in the core, so any band edge, level or trapping that they would bring is left out.", "At a charge of 0 it was run only without spin, between two states that have spin. So a lower state there may have been missed, and the level that skips it isn't settled.", "As the Fermi level rises through the gap, the defect's charge seems to go from +2 to +1, then −1. (+2/+1) lies 1.33 eV above the valence-band top and 1.74 eV below the conduction-band bottom. (+1/−1) isn't settled, and came out 2.52 eV above the valence-band top and 0.54 eV below the conduction-band bottom. It takes more than one electron at once, but there the charge 0 lies 0.02 eV higher, so near that a negative U isn't shown.", "Counting from the valence-band top, the study from r²SCAN's energies, in the same gap, has (+2/+1) at 1.47 eV; (+1/0) at 2.46 eV; (0/−1) at 2.85 eV.", "At a charge of +2, one Br atom nearby moves 2.3 Å towards the site, and then has 1 Mo at 2.60 Å, 3 O at 2.98 to 3.13 Å and 2 Nd at 3.07 to 3.59 Å, while one other Br atom moves 1.5 Å towards the site. At a charge of +1, with one unpaired electron and 82% of the atoms' spin on one Mo, one Br atom nearby moves 2.1 Å towards the site, and then has 1 Mo at 2.64 Å, 4 O at 2.98 to 3.20 Å and 2 Nd at 3.16 to 3.42 Å, while one other Br atom moves 1.3 Å towards the site. At a charge of −1, with three unpaired electrons and 88% of the atoms' spin on two Mo, its nearest Mo (at first 1.75 Å away) moves about 0.65 Å outwards.", "At a charge of +2, HSE06 leaves a force of 0.8 eV/Å, net of any in the perfect cell, on an atom, so that state might gain up to some tenths of an eV by relaxing.", "In r²SCAN another spin lay about as low at a charge of −1. The hybrid wasn't run with that spin, so such a charge may be more stable than it seems here.", "Another form of this crystal is 2 meV per atom lower, so this one may be unstable to a distortion that this supercell can't hold."]}, "run_times": {"this_property": ["Our DFT code, r²SCAN single point (28 atoms, 24 k-points): 8 s on 16 vCPUs (AMD EPYC).", "Our DFT code, HSE06 single point with band energies (28 atoms, 24 k-points, bands at 3 k-points): 5.3 min on 32 vCPUs (Intel Xeon).", "Our DFT code, r²SCAN single point with band energies (28 atoms, 48 k-points, bands at 4 k-points): 14 s on 16 vCPUs (AMD EPYC).", "Our DFT code, r²SCAN DFPT Γ-point phonons, permittivity and Born charges with their ground state (28 atoms, 36 k-points, 144-point k-mesh for the field's response in a reduced basis): 98 min on 16 vCPUs (AMD EPYC).", "pydefect, finite-size charge corrections, 17 runs: 2 to 3 s each on 4 vCPUs, summing to 36 s.", "Its runs, timed or not, include those on the perfect crystal, and the semilocal search for the defect's structures."]}}